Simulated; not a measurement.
{"formula": "LiH2PO4", "space_group": "Pna2_1", "property": "refractive index and optical absorption", "method": {"name": "r²SCAN by independent particles, moved to HSE06's gap, without excitons, local fields, phonons or spin–orbit coupling", "program": "dft", "known_error": "In our tests on 54 crystals with direct gaps over 1.2 eV, it missed the refractive index measured below the gap by 3% on average, while Abbe numbers were about a quarter too high, and absorption near the edge was often only half the measured."}, "notes": ["The onsets share the error of HSE06's gap. In our tests on 19 crystals other than halides to which it gave over 6 eV, HSE06 missed the measured gap, mostly an edge of absorption, by 0.65 eV on average, and was usually too narrow.", "The remaining notes are on the crystal's structure and ground state.", "The gap in r²SCAN is typically 20 to 30% too narrow, by our tests."], "structure": {"cell": {"a": 6.249, "b": 7.606, "c": 6.862}, "sites": [["Li", "4a", 0.0128, 0.2299, 0], ["H", "4a", -0.0217, 0.1055, 0.5627], ["H", "4a", 0.0452, 0.6415, 0.8859], ["P", "4a", 0.2022, 0.571, 0.1732], ["O", "4a", 0.0667, 0.4087, 0.1936], ["O", "4a", 0.0695, 0.004, 0.5994], ["O", "4a", 0.1154, 0.6951, 0.0057], ["O", "4a", 0.2293, 0.6854, 0.3495]], "relaxed_in": "r²SCAN", "starting_structure": "a measured one from the Crystallography Open Database"}, "values": {"refractive_index_at_long_wavelengths": 1.5, "electronic_permittivity": 2.25, "refractive_index_at_589_nm": 1.51, "refractive_index_at_589_nm_by_polarisation": {"along a": 1.49, "along b": 1.53, "along c": 1.51}, "birefringence_at_long_wavelengths": 0.032, "birefringence_at_589_nm": 0.033, "abbe_number": 89, "onset_of_direct_absorption_at_1_per_μm_eV": 8.58, "onset_above_band_gap_eV": 1.03, "onset_of_direct_absorption_at_10_per_μm_eV": 9.34, "direct_absorption_at_589_nm_per_μm": 0, "efficiency_of_an_ideal_solar_cell_0.5_μm_thick_by_direct_absorption_percent": 0.0}, "ground_state": {"method": "r²SCAN", "program": "dft", "energy_above_hull_meV_per_atom": 0, "magnetic_order": "none"}, "notes_on_the_results": {"notes": ["Every transition is moved up by 1.20 eV, which makes the least direct gap 7.55 eV, as in HSE06. That is also its band gap.", "The transition across r²SCAN's least direct gap, at Γ, is weak: its Kane energy 2|p|²/m is 0.03 eV, as a mean over polarisations (0.00 along a, 0.09 along b and 0.00 along c). The first transition at that point whose mean Kane energy is 1 eV or more lies 1.34 eV higher.", "Direct absorption that is under 1 per μm, but can still matter in a thick piece, begins at the least direct gap of 7.55 eV.", "Some polarisation reaches 1 per μm at 8.43 eV, and at 8.81 eV all of them do, a spread of 0.39 eV. By axis, it is first reached at 8.81 eV along a, 8.43 eV along b and 8.53 eV along c.", "Up to 15 eV, the mean ε₂, smoothed, has a peak of 2.6 at 12.0 eV."]}, "run_times": {"this_property": ["HSE06 single point with band energies (32 atoms, 3×3×3 k-mesh, bands at 7 k-points): 28 s on 16 vCPUs (AMD EPYC).", "r²SCAN single point with independent-particle optics, 2 runs (32 atoms, 54 k-points): 41 s (1 k-point for the optics, 57 empty bands) and 11 min (84 empty bands) on 4 vCPUs (AMD EPYC).", "Together these used 53 vCPU-minutes."]}}